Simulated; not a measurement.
{"formula": "FeO(OH)", "space_group": "Pnma", "property": "lattice thermal conductivity", "of": {"temperature_K": 300}, "method": {"name": "the phonons' Boltzmann equation with three-phonon, four-phonon and isotope scattering but none by spins, and wave-like tunnelling between branches, on forces from r²SCAN+U", "program": "The DFT code, phono3py 4.13 and FourPhonon 1.3, with our own scripts for the force constants", "known_error": "In our test of r²SCAN near 300 K on 44 crystals that are bonded in three dimensions, it lay typically 13% above single crystals' measured values and 50% above polycrystals', and one in ten was off by a factor of 2. None of those was a metal or a magnet, or held hydrogen."}, "notes": ["The conductivity is a mean over directions, for the perfect lattice as it is at 0 K, whether or not that survives to this temperature.", "The force constants were fitted to the forces in 86 randomly displaced supercells, with Born charges found by perturbation theory with PBEsol+U, on the crystal as relaxed in that, with a U of 3.5 eV on Fe.", "The forces are those of the antiferromagnetic state that was calculated, at 0 K. Heat that the spins carry is left out, and so is their scattering of phonons. That scattering would lower the lattice's part, above all where the spins are disordered. In our test at 300 K, MnF₂, MnO and MnTe, and NiO and Fe₂O₃ with a U, came out at 0.7 to 1.4 times their measured conductivities, but Cr₂O₃ at 3.4 times.", "The strongest bonds set the cubic forces' share, which says little of a loosely held atom.", "The carriers' medians are weighted by the heat that each mode carries, and that of the free path needn't be the product of the other two. These medians follow whichever modes still carry the heat, so more scattering can raise them.", "The carriers' speed along a direction is only its part that way, and the figures that name no direction are of the mean.", "Branches are counted from the lowest at each wavevector.", "The phonons' mesh has 585 wavevectors, and a listed mode's share of the heat is that of all its equivalent wavevectors together. The modes nearest Γ also stand for the longer waves that the mesh misses, so their shares, and those of the lowest frequencies, depend on the mesh.", "Tunnelling between branches is in the conductivity, and is left out of the shares of the heat and of the medians.", "The crystal is taken as perfectly ordered, and any mixing of its elements on one kind of site, as in a solid solution, would usually lower the conductivity, and greatly if their masses differ widely.", "Hydrogen's zero-point motion is large, and its effect on the force constants is left out. In our test, r²SCAN gave LiH 1.5 times its measured conductivity, and NaH 3 times a pressed pellet's.", "An element's sites are numbered in the order in which the structure lists them.", "The heat capacity and the diffusivity too are the vibrations' alone.", "Wavevectors q are in the reciprocal axes of the conventional cell.", "The remaining notes are on the crystal's structure and ground state.", "In our tests on oxides, the gap in r²SCAN with a U missed measured ones by 0.5 eV on average, and was about as often too wide as too narrow.", "r²SCAN+U can choose the wrong magnetic order, or give one to a crystal that really has none."], "values": {"conductivity_W_per_m_K": 14, "conductivity_by_axis_W_per_m_K": {"a": 10, "b": 20, "c": 11}, "isotopically_pure_conductivity_W_per_m_K": 14, "conductivity_in_100_nm_grains_W_per_m_K": 8.3, "conductivity_by_axis_within_one_100_nm_grain_W_per_m_K": {"a": 5.8, "b": 14, "c": 5.4}, "frequency_below_which_heat_is_carried_in_100_nm_grains_cm-1": {"50%": 124, "90%": 269}, "percent_of_heat_by_the_lowest_three_branches_in_100_nm_grains": 50, "lattice_thermal_diffusivity_mm2_per_s": 4.6, "isochoric_heat_capacity_MJ_per_m3_K": 2.97, "heat_carriers": {"median_free_path_nm": 46, "median_speed_km_per_s": 3.7, "median_lifetime_ps": 11, "percent_of_heat_capacity_that_carries_half_the_heat": 0.9}, "heat_carriers_along_the_best_direction": {"median_speed_km_per_s": 3.1, "median_lifetime_ps": 5.9, "percent_of_heat_capacity_that_carries_half_the_heat": 1.1}, "heat_carriers_along_the_worst_direction": {"median_speed_km_per_s": 2.8, "median_lifetime_ps": 14, "percent_of_heat_capacity_that_carries_half_the_heat": 0.35}, "frequency_below_which_heat_is_carried_cm-1": {"50%": 81, "90%": 226}, "percent_of_heat_by_frequency_cm-1": {"0 to 50": 27, "50 to 100": 31, "100 to 150": 18, "150 to 200": 10, "200 to 250": 6, "250 to 300": 3, "over 300": 5}, "percent_of_heat_by_branch": {"1": 28, "2": 19, "3": 20, "4": 5, "5": 8, "6": 2, "7 to 48": 18}, "modes_that_carry_the_most_heat": [{"branch": 1, "at": "q = (0, 0, 1/9)", "equivalent_wavevectors": 2, "frequency_cm-1": 30, "speed_km_per_s": 3.6, "lifetime_ps": 220, "percent_of_heat": 4.3}, {"branch": 3, "at": "q = (0, 1/13, 0)", "equivalent_wavevectors": 2, "frequency_cm-1": 67, "speed_km_per_s": 7.7, "lifetime_ps": 40, "percent_of_heat": 3.8}, {"branch": 1, "at": "q = (0, 1/13, 0)", "equivalent_wavevectors": 2, "frequency_cm-1": 30, "speed_km_per_s": 3.7, "lifetime_ps": 150, "percent_of_heat": 3.2}, {"branch": 3, "at": "q = (0, 0, 1/9)", "equivalent_wavevectors": 2, "frequency_cm-1": 50, "speed_km_per_s": 6.1, "lifetime_ps": 52, "percent_of_heat": 2.8}, {"branch": 3, "at": "q = (0, 1/13, 1/9)", "equivalent_wavevectors": 4, "frequency_cm-1": 80, "speed_km_per_s": 7.0, "lifetime_ps": 23, "percent_of_heat": 2.8}, {"branch": 1, "at": "q = (1/5, 0, 1/9)", "equivalent_wavevectors": 4, "frequency_cm-1": 40, "speed_km_per_s": 3.8, "lifetime_ps": 82, "percent_of_heat": 2.8}, {"branch": 1, "at": "q = (1/5, 1/13, 1/9)", "equivalent_wavevectors": 8, "frequency_cm-1": 51, "speed_km_per_s": 3.6, "lifetime_ps": 38, "percent_of_heat": 2.1}, {"branch": 2, "at": "q = (1/5, 0, 0)", "equivalent_wavevectors": 2, "frequency_cm-1": 28, "speed_km_per_s": 4.2, "lifetime_ps": 99, "percent_of_heat": 2.0}], "heat_capacity_weighted_anharmonic_linewidth_percent_of_frequency": 1.7, "cubic_forces_at_classical_thermal_displacements_percent_of_harmonic": 18, "four_phonon_percent_of_heat_carrying_phonons_scattering": 4, "tunnelling_percent_of_conductivity": 2}, "measured": ["Measured: thermal conductivity 2.91 W/(m K) (goethite, polycrystal, 298 K)."], "structure": {"cell": {"a": 9.986, "b": 3.027, "c": 4.615}, "sites": [["Fe", "4c", 0.1464, 0.25, 0.0522], ["O", "4c", 0.3013, 0.25, 0.8001], ["O", "4c", 0.4458, 0.25, 0.3038], ["H", "4c", 0.414, 0.25, 0.1021]], "relaxed_in": "r²SCAN+U (U = 2.5 eV on Fe)", "starting_structure": "a measured one from the Crystallography Open Database"}, "ground_state": {"method": "r²SCAN+U", "program": "dft", "energy_above_hull_meV_per_atom": 0, "magnetic_order": "antiferromagnetic"}, "notes_on_the_results": {"notes": ["The conductivity would be 5% higher without four-phonon scattering, and 1% lower in the relaxation-time approximation.", "Our own correction for the longest sound waves, which phono3py's mesh samples poorly, gives 15% of the conductivity.", "The grains' walls are taken to scatter every phonon. The conductivity in grains includes 0.32 W/(m K) of tunnelling, which was calculated again with the walls' scattering added to the modes' widths. The values by axis within one grain include tunnelling.", "By the fitted force constants, the lowest optical mode at Γ is 94 cm⁻¹, moving the atoms mostly along c, with 69% of its kinetic energy on Fe and 29% on O (23% on O1); and the lowest mode of the waves that double the cell, at q = (1/2, 0, 0), is 64 cm⁻¹, moving the atoms mostly along c, with 66% of its kinetic energy on Fe and 33% on O (20% on O1 and 13% on O2). A mode can be low because its atoms are heavy, so these shares needn't show which atom is held most loosely.", "A separate calculation of its harmonic spectrum, by frozen waves, found no imaginary mode at its own wavevectors."]}, "run_times": {"this_property": ["Drawing of randomly displaced supercells: 2 s on 4 vCPUs (AMD EPYC).", "r²SCAN+U single point, 90 runs (spin-polarised): from 9 s (48 atoms, 8 k-points) to 27 s (48 atoms, 24 k-points) on 16 vCPUs (AMD EPYC), summing to 24 min.", "PBEsol+U single point, 2 runs (16 atoms, spin-polarised): 10 s (64 k-points) and 24 s (288 k-points) on 4 vCPUs (AMD EPYC).", "PBEsol+U relaxation (16 atoms, 64 k-points, spin-polarised, 8 steps): 22 s on 4 vCPUs (AMD EPYC).", "PBEsol+U single point with band energies (16 atoms, 288 k-points, bands at 98 k-points, spin-polarised): 17 s on 16 vCPUs (AMD EPYC).", "PBEsol+U single point with band energies (16 atoms, 288 k-points, bands at 4 k-points, spin-polarised): 25 s on 4 vCPUs (AMD EPYC).", "PBEsol+U DFPT permittivity and Born charges with their ground state (16 atoms, 112 k-points, further k-points of its own for the field's response, spin-polarised): 27 s on 16 vCPUs (AMD EPYC).", "phono3py and FourPhonon, phonon Boltzmann transport with three-phonon scattering and randomly sampled four-phonon processes, after a fit of force constants to given forces (16 atoms, 585 three-phonon q-points): 3.7 min on 16 vCPUs (Intel Xeon).", "Together these used 7.7 vCPU-hours."]}}